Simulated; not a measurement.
{"formula": "SrAg2GeSi", "space_group": "I4mm", "property": "relaxed structure and formation energy", "method": {"name": "r²SCAN", "program": "dft", "known_error": "On alloys and other crystals with few anions or none in our tests, it missed measured formation enthalpies by 0.05 eV per atom and volumes by 1.5% on average. Its competing phases and elements may have used any of our builds. Put on one zero, their energies agreed within 0.13 meV per atom in nine of ten, but about one magnetic run in fifty ended in another state."}, "notes": ["A learned potential took the relaxation's first steps, and DFT finished it. No distortion of lower symmetry was looked for, except any that an order of spins or orbitals brings, so the crystal may be unstable against one.", "The hull is built from a list of measured and predicted phases of these elements, in the same method. Most of those were relaxed by a learned potential and then loosely by DFT, which in a few left the potential's cell as it was.", "In our tests the cohesive energies of 22 transition metals missed by 0.4 eV per atom on average, and a compound carries its elements' errors in proportion.", "The states at the Fermi level are averaged over about 0.1 eV.", "The formation energy is relative to fcc Sr (ferromagnetic in r²SCAN, unlike the real metal; the moments lower that metal by about 8 meV per Sr atom), fcc Ag, diamond Ge and diamond Si.", "Our list of phases has no other structure of this formula, so none was compared."], "structure": {"cell": {"a": 4.42, "c": 10.66}, "sites": [["Sr", "2a", 0, 0, 0], ["Ag", "4b", 0, 0.5, 0.2465], ["Ge", "2a", 0, 0, 0.3924], ["Si", "2a", 0, 0, 0.6163]], "relaxed_in": "r²SCAN", "before_relaxation": {"source": "a calculated one from the Open Quantum Materials Database", "space_group": "I4mm", "cell": {"a": 4.459, "c": 10.714}, "sites": [["Sr", "2a", 0, 0, 0], ["Ag", "4b", 0, 0.5, 0.2458], ["Ge", "2a", 0, 0, 0.3917], ["Si", "2a", 0, 0, 0.6167]]}}, "values": {"formation_energy_eV_per_atom": -0.336, "energy_above_hull_meV_per_atom": 10, "cohesive_energy_eV_per_atom": 3.55, "band_gap_eV": 0.0, "states_at_fermi_level_per_eV_per_atom": 0.28, "unenhanced_sommerfeld_coefficient_mJ_per_K2_per_mol_of_atoms": 0.66, "density_g_per_cm3": 6.44, "volume_Å3_per_atom": 20.83, "magnetic_order": "none", "dimensions_of_bonding": 3, "is_polar": true, "nearest_neighbours_Å": {"Ge–Si": 2.39, "Ag–Si": 2.61, "Sr–Ge": 3.33}, "neighbours": {"Sr": "4 Ge at 3.33 Å, 4 Si at 3.36 Å and 8 Ag (4 at 3.43 and 4 at 3.49 Å)", "Ag": "2 Si at 2.61 Å, 2 Ge at 2.70 Å, 4 Ag at 3.13 Å and 4 Sr (2 at 3.43 and 2 at 3.49 Å)", "Ge": "1 Si at 2.39 Å, 4 Ag at 2.70 Å and 4 Sr at 3.33 Å", "Si": "1 Ge at 2.39 Å, 4 Ag at 2.61 Å and 4 Sr at 3.36 Å"}, "lowest_mixture_of_other_formulas": [{"formula": "Sr2AgGe3", "space_group": "Fmmm", "share_of_atoms": 0.4, "formation_energy_eV_per_atom": -0.6, "structure_is_from": "OQMD"}, {"formula": "Ag", "share_of_atoms": 0.3}, {"formula": "Sr2AgSi3", "space_group": "Fmmm", "share_of_atoms": 0.2, "formation_energy_eV_per_atom": -0.532, "structure_is_by_analogy": true}, {"formula": "Si", "share_of_atoms": 0.1}], "energy_above_that_mixture_meV_per_atom": 10}, "notes_on_the_results": {"notes": ["No lower state came from starting with parallel spins."]}, "run_times": {"relaxation_and_ground_state": ["The learned potential PET-MAD, first guess at the structure, which DFT may not use (5 atoms): 11 s on 4 vCPUs (AMD EPYC).", "r²SCAN single point, 5 runs (5 atoms): from 5 s (288 k-points, light settings) to 10 s (288 k-points, spin-polarised, light settings) on 4 vCPUs (AMD EPYC), summing to 40 s.", "r²SCAN relaxation, 2 runs (5 atoms, 5 steps): 15 s (400 k-points) and 16 s (864 k-points) on 4 vCPUs (AMD EPYC).", "r²SCAN single point with band energies (5 atoms, 512 k-points, bands at 199 k-points): 53 s on 4 vCPUs (Intel Xeon).", "Together these used 9.0 vCPU-minutes."]}}